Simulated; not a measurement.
{"material": "Nb₃Au on H-terminated diamond(110)", "family": "contacts to diamond", "design": {"semiconductor": "diamond", "face": "(110)", "contact": "Nb3Au", "termination": "H"}, "name": "Nb₃Au on H-terminated diamond(110)", "semiconductor": "diamond", "semiconductor_face": "(110)", "contact": "Nb3Au", "contact_structure": "relaxed from COD 1510254", "contact_space_group": "Pm-3n", "spin": "none, so any magnetic order is left out", "terminating_element": "H", "segregated_element": null, "method": "Periodic cells of alternating semiconductor and contact, each with two interfaces and its own orientation of the contact, which takes the strain. The learned potential PET-MAD chose each cell's endings and arrangement. Our DFT code then relaxed all but the semiconductor's middle in r²SCAN (PAW, 480 eV). A barrier joins r²SCAN's Fermi level to the bulk's HSE06 band edges through the electrostatic potential in that middle, with spin–orbit coupling in the valence edge. It and the interface energy are means of the cell's two interfaces. The interface energy is against the bulk semiconductor and the strained contact, whose strain energy is the learned potential's, at the chemical potentials given, which are in the middle of any range that is left free, and against the pure element for any added atoms. That with no reservoir has each cell at the potentials that favour it least, of those that the two crystals allow. A relaxation has settled once its forces are under 0.12 eV/Å and the next step promises under 0.03 eV, or once they are under 0.35 eV/Å and two steps have gained under 0.03 eV.", "check_against_measurements": {"summary": "This method failed its comparison with measurements on such contacts. Against published hole barriers of 38 contacts on bare or terminated diamond, it was 0.62 eV off (root mean square), and 0.31 eV too high on average. The difference between two contacts or terminations was 0.66 eV off, which ties with the 0.67 eV of predicting none. Compounds and interface energies are unchecked. That comparison came before terminated faces were made to keep their order, and a rerun of most of those cases was no better. The calculated gap is 5.30 eV, against a measured 5.47 (as quoted by Baumann and Nemanich, Journal of Applied Physics 83, 2072, 1998). So these values are this method's, and aren't known to be a real contact's.", "properties": {}}, "notes": ["every interface is clean and at 0 K; the search lets the outer 3 to 4 Å of each crystal mix, which for a reactive metal can take up most or all of the contact, as that may be only 11 Å thick", "the search is short and can miss the lowest arrangement, and the barriers have no image lowering or band bending", "the k-mesh is shifted to leave out the zone's centre, so states at a band's very edge aren't sampled; a negative barrier means that the Fermi level lies in the band, and its size is rough", "VASP supplied the band edges' small steps from the k-mesh to the true extrema, and the spin–orbit shift", "each face has one terminating atom for each of its outer atoms, and the search favoured arrangements that keep that layer on it under the contact"], "caution": "Some of these results are doubtful; see the notes after them.", "electron_barrier_eV": 4.84, "hole_barrier_eV": 0.46, "hse06_band_gap_eV": 5.3, "interface_energy_J_per_m2": 1.22, "interface_energy_with_no_reservoir_J_per_m2": 1.27, "values_are": "means over the cells", "cells_without_a_result": 0, "barrier_standard_error_eV": 0.08, "barrier_standard_error_is": "from the 0.14 eV by which such a contact's cells usually scatter", "chemical_potentials_against_the_elements_eV": {"C": 0.0, "Nb": -0.09, "Au": -0.26}, "cells": [{"contact_face": "(110)", "contact_strains_percent": [-3.5, -3.5], "area_angstrom2": 35.9, "formula": "C128H16Au8Nb18", "electron_barrier_eV": 4.81, "hole_barrier_eV": 0.48, "interface_energy_J_per_m2": 1.12, "k_mesh": [6, 4, 1], "largest_force_eV_per_angstrom": 0.121, "relaxation_settled": true, "thickest_mixed_layer_angstrom": 0.0, "contact_atoms": 26, "contact_atoms_over_3.6_angstrom_from_the_semiconductors": 26, "structure_from_the_learned_potential": {"lattice_angstrom": [[5.035, 0.0, 0.0], [0.0, 7.121, 0.0], [-1.348, 1.816, 37.42]], "species": ["Nb", "Nb", "Nb", "Nb", "Nb", "Nb", "Au", "Au", "H", "H", "H", "H", "H", "H", "H", "H", "C", "C", "C", "C", "C", "C", "C", "C", "C", "C", "C", "C", "C", "C", "C", "C", "C", "C", "C", "C", "C", "C", "C", "C", "C", "C", "C", "C", "C", "C", "C", "C", "C", "C", "C", "C", "C", "C", "C", "C", "C", "C", "C", "C", "C", "C", "C", "C", "C", "C", "C", "C", "C", "C", "C", "C", "C", "C", "C", "C", "C", "C", "C", "C", "C", "C", "C", "C", "C", "C", "C", "C", "C", "C", "C", "C", "C", "C", "C", "C", "C", "C", "C", "C", "C", "C", "C", "C", "C", "C", "C", "C", "C", "C", "C", "C", "C", "C", "C", "C", "C", "C", "C", "C", "C", "C", "C", "C", "C", "C", "C", "C", "C", "C", "C", "C", "C", "C", "C", "C", "C", "C", "C", "C", "C", "C", "C", "C", "H", "H", "H", "H", "H", "H", "H", "H", "Au", "Au", "Nb", "Nb", "Nb", "Nb", "Nb", "Nb", "Au", "Au", "Nb", "Nb", "Nb", "Nb", "Nb", "Nb", "Au", "Au"], "cartesian_positions_angstrom": [[2.528, 5.76, -15.767], [5.045, 4.045, -15.761], [3.785, 1.338, -14.954], [1.268, 1.344, -14.952], [2.526, 3.944, -13.962], [5.044, 5.86, -13.956], [5.044, 3.077, -13.021], [2.525, 6.735, -13.02], [1.259, 1.209, -10.323], [3.785, 1.201, -10.32], [3.774, 4.767, -10.323], [2.523, 3.241, -10.317], [0.0, 6.81, -10.321], [0.002, 3.25, -10.31], [1.263, 4.766, -10.318], [2.524, 6.813, -10.316], [3.782, 1.794, -9.402], [1.262, 1.797, -9.402], [2.523, 2.648, -9.398], [3.779, 5.358, -9.403], [0.002, 6.214, -9.404], [1.26, 5.36, -9.4], [0.002, 2.648, -9.396], [2.52, 6.211, -9.401], [3.782, 0.885, -8.171], [0.006, 0.005, -8.177], [1.266, 0.884, -8.175], [3.782, 4.446, -8.173], [2.522, 3.566, -8.174], [2.524, 0.003, -8.176], [1.264, 4.445, -8.174], [0.006, 3.565, -8.172], [0.005, 2.669, -6.913], [3.779, 5.346, -6.916], [3.779, 1.781, -6.915], [2.52, 2.67, -6.916], [1.263, 1.777, -6.918], [2.52, 6.234, -6.915], [0.005, 6.232, -6.918], [1.263, 5.342, -6.918], [0.003, 3.563, -5.659], [2.521, 3.562, -5.661], [3.78, 0.888, -5.661], [1.261, 0.89, -5.658], [3.78, 4.451, -5.662], [2.521, 0.001, -5.656], [0.002, -0.001, -5.659], [1.262, 4.451, -5.661], [1.259, 1.781, -4.401], [-0.0, 2.672, -4.403], [3.777, 1.779, -4.404], [2.519, 2.672, -4.404], [2.52, 6.23, -4.401], [3.778, 5.34, -4.404], [0.001, 6.23, -4.402], [1.261, 5.341, -4.404], [0.0, 0.0, -3.147], [3.777, 4.451, -3.147], [0.0, 3.561, -3.147], [3.777, 0.89, -3.147], [2.518, 0.0, -3.147], [1.259, 4.451, -3.147], [2.518, 3.561, -3.147], [1.259, 0.89, -3.147], [1.259, 1.78, -1.888], [0.0, 6.231, -1.888], [1.259, 5.341, -1.888], [0.0, 2.67, -1.888], [3.777, 1.78, -1.888], [2.518, 6.231, -1.888], [3.777, 5.341, -1.888], [2.518, 2.67, -1.888], [2.518, 3.561, -0.629], [1.259, 0.89, -0.629], [2.518, 0.0, -0.629], [1.259, 4.451, -0.629], [0.0, 3.561, -0.629], [3.777, 0.89, -0.629], [0.0, 0.0, -0.629], [3.777, 4.451, -0.629], [3.777, 5.341, 0.629], [2.518, 2.67, 0.629], [3.777, 1.78, 0.629], [2.518, 6.231, 0.629], [1.259, 5.341, 0.629], [0.0, 2.67, 0.629], [1.259, 1.78, 0.629], [0.0, 6.231, 0.629], [0.0, 0.0, 1.888], [3.777, 4.451, 1.888], [0.0, 3.561, 1.888], [3.777, 0.89, 1.888], [2.518, 0.0, 1.888], [1.259, 4.451, 1.888], [2.518, 3.561, 1.888], [1.259, 0.89, 1.888], [1.259, 1.78, 3.147], [0.0, 6.231, 3.147], [1.259, 5.341, 3.147], [0.0, 2.67, 3.147], [3.777, 1.78, 3.147], [2.518, 6.231, 3.147], [3.777, 5.341, 3.147], [2.518, 2.67, 3.147], [3.773, 0.893, 4.404], [1.258, 0.894, 4.404], [3.776, 4.451, 4.402], [1.257, 4.454, 4.404], [5.036, 3.558, 4.403], [2.514, -0.001, 4.402], [2.516, 3.56, 4.402], [5.034, 0.002, 4.4], [5.033, 2.672, 5.663], [3.774, 1.782, 5.663], [1.258, 1.783, 5.662], [1.255, 5.345, 5.661], [2.516, 2.674, 5.663], [2.516, 6.232, 5.66], [3.774, 5.341, 5.659], [5.031, 6.234, 5.659], [2.513, 3.564, 6.922], [5.034, 3.561, 6.922], [5.032, 7.119, 6.921], [2.513, 7.12, 6.919], [3.773, 0.891, 6.921], [3.775, 4.454, 6.92], [1.255, 4.458, 6.92], [1.255, 0.893, 6.92], [2.516, 2.668, 8.18], [5.031, 6.229, 8.183], [5.031, 2.668, 8.181], [3.774, 1.783, 8.18], [3.773, 5.344, 8.182], [1.256, 5.348, 8.182], [1.256, 1.786, 8.18], [2.516, 6.23, 8.181], [2.513, 3.583, 9.407], [3.772, 4.437, 9.413], [1.255, 4.437, 9.41], [3.774, 0.869, 9.405], [5.032, 3.584, 9.408], [1.256, 0.875, 9.411], [5.034, 0.017, 9.413], [2.513, 0.017, 9.413], [-0.002, 2.991, 10.326], [2.514, 2.99, 10.326], [3.775, 5.027, 10.334], [3.774, 1.465, 10.325], [1.256, 5.036, 10.329], [1.259, 1.463, 10.333], [5.034, 6.545, 10.332], [2.512, 6.548, 10.334], [3.746, 1.425, 13.011], [1.229, 4.893, 13.012], [1.23, 0.559, 13.946], [3.751, 5.753, 13.951], [2.451, 3.164, 14.94], [4.969, 3.148, 14.944], [1.185, 5.867, 15.749], [3.703, 0.447, 15.754], [3.702, 4.947, 16.826], [1.186, 1.362, 16.825], [1.182, 4.101, 17.756], [3.701, 2.213, 17.758], [2.443, 6.716, 18.703], [4.96, 6.715, 18.702], [1.181, 2.219, 19.65], [3.697, 4.096, 19.651], [3.7, 1.359, 20.584], [1.18, 4.953, 20.583]]}, "structure_relaxed_in_r2scan": {"lattice_angstrom": [[5.035, 0.0, 0.0], [0.0, 7.121, 0.0], [-1.336, 1.805, 37.36]], "species": ["Nb", "Nb", "Nb", "Nb", "Nb", "Nb", "Au", "Au", "H", "H", "H", "H", "H", "H", "H", "H", "C", "C", "C", "C", "C", "C", "C", "C", "C", "C", "C", "C", "C", "C", "C", "C", "C", "C", "C", "C", "C", "C", "C", "C", "C", "C", "C", "C", "C", "C", "C", "C", "C", "C", "C", "C", "C", "C", "C", "C", "C", "C", "C", "C", "C", "C", "C", "C", "C", "C", "C", "C", "C", "C", "C", "C", "C", "C", "C", "C", "C", "C", "C", "C", "C", "C", "C", "C", "C", "C", "C", "C", "C", "C", "C", "C", "C", "C", "C", "C", "C", "C", "C", "C", "C", "C", "C", "C", "C", "C", "C", "C", "C", "C", "C", "C", "C", "C", "C", "C", "C", "C", "C", "C", "C", "C", "C", "C", "C", "C", "C", "C", "C", "C", "C", "C", "C", "C", "C", "C", "C", "C", "C", "C", "C", "C", "C", "C", "H", "H", "H", "H", "H", "H", "H", "H", "Au", "Au", "Nb", "Nb", "Nb", "Nb", "Nb", "Nb", "Au", "Au", "Nb", "Nb", "Nb", "Nb", "Nb", "Nb", "Au", "Au"], "cartesian_positions_angstrom": [[2.531, 5.796, -15.78], [5.045, 4.033, -15.784], [3.786, 1.352, -14.902], [1.266, 1.357, -14.896], [2.531, 3.952, -13.939], [5.045, 5.881, -13.935], [5.047, 3.096, -12.992], [2.526, 6.748, -12.989], [1.257, 1.204, -10.331], [3.77, 1.206, -10.334], [3.775, 4.765, -10.331], [2.513, 3.243, -10.336], [-0.003, 6.802, -10.336], [-0.002, 3.239, -10.336], [1.255, 4.767, -10.334], [2.518, 6.796, -10.338], [3.772, 1.796, -9.415], [1.256, 1.797, -9.414], [2.514, 2.651, -9.416], [3.774, 5.358, -9.413], [-0.003, 6.211, -9.415], [1.255, 5.357, -9.414], [-0.004, 2.649, -9.411], [2.514, 6.209, -9.411], [3.773, 0.886, -8.185], [-0.004, 0.003, -8.185], [1.255, 0.885, -8.184], [3.772, 4.445, -8.184], [2.514, 3.562, -8.185], [2.514, 0.002, -8.185], [1.255, 4.444, -8.184], [-0.004, 3.562, -8.185], [-0.002, 2.669, -6.923], [3.773, 5.339, -6.923], [3.774, 1.778, -6.923], [2.517, 2.671, -6.923], [1.259, 1.78, -6.923], [2.514, 6.23, -6.924], [-0.005, 6.231, -6.925], [1.253, 5.339, -6.923], [-0.004, 3.559, -5.665], [2.515, 3.561, -5.666], [3.772, 0.889, -5.665], [1.253, 0.89, -5.665], [3.774, 4.451, -5.665], [2.512, -0.001, -5.666], [-0.004, -0.002, -5.667], [1.256, 4.45, -5.665], [1.254, 1.778, -4.407], [-0.005, 2.669, -4.406], [3.772, 1.778, -4.407], [2.513, 2.669, -4.408], [2.513, 6.231, -4.406], [3.772, 5.341, -4.406], [-0.004, 6.23, -4.407], [1.256, 5.34, -4.407], [0.0, 0.0, -3.147], [3.777, 4.451, -3.147], [0.0, 3.561, -3.147], [3.777, 0.89, -3.147], [2.518, 0.0, -3.147], [1.259, 4.451, -3.147], [2.518, 3.561, -3.147], [1.259, 0.89, -3.147], [1.259, 1.78, -1.888], [0.0, 6.231, -1.888], [1.259, 5.341, -1.888], [0.0, 2.67, -1.888], [3.777, 1.78, -1.888], [2.518, 6.231, -1.888], [3.777, 5.341, -1.888], [2.518, 2.67, -1.888], [2.518, 3.561, -0.629], [1.259, 0.89, -0.629], [2.518, 0.0, -0.629], [1.259, 4.451, -0.629], [0.0, 3.561, -0.629], [3.777, 0.89, -0.629], [0.0, 0.0, -0.629], [3.777, 4.451, -0.629], [3.777, 5.341, 0.629], [2.518, 2.67, 0.629], [3.777, 1.78, 0.629], [2.518, 6.231, 0.629], [1.259, 5.341, 0.629], [0.0, 2.67, 0.629], [1.259, 1.78, 0.629], [0.0, 6.231, 0.629], [0.0, 0.0, 1.888], [3.777, 4.451, 1.888], [0.0, 3.561, 1.888], [3.777, 0.89, 1.888], [2.518, 0.0, 1.888], [1.259, 4.451, 1.888], [2.518, 3.561, 1.888], [1.259, 0.89, 1.888], [1.259, 1.78, 3.147], [0.0, 6.231, 3.147], [1.259, 5.341, 3.147], [0.0, 2.67, 3.147], [3.777, 1.78, 3.147], [2.518, 6.231, 3.147], [3.777, 5.341, 3.147], [2.518, 2.67, 3.147], [3.777, 0.888, 4.406], [1.26, 0.889, 4.406], [3.777, 4.45, 4.407], [1.259, 4.45, 4.406], [5.036, 3.559, 4.408], [2.518, -0.002, 4.408], [2.518, 3.56, 4.407], [5.036, -0.001, 4.407], [5.036, 2.668, 5.667], [3.776, 1.779, 5.665], [1.259, 1.778, 5.666], [1.26, 5.339, 5.666], [2.517, 2.67, 5.666], [2.52, 6.228, 5.666], [3.779, 5.338, 5.667], [5.037, 6.23, 5.666], [2.518, 3.558, 6.927], [5.035, 3.557, 6.926], [5.037, 7.119, 6.924], [2.519, 7.118, 6.924], [3.778, 0.889, 6.923], [3.776, 4.448, 6.925], [1.258, 4.448, 6.924], [1.261, 0.888, 6.924], [2.516, 2.664, 8.188], [5.038, 6.225, 8.186], [5.034, 2.663, 8.187], [3.774, 1.781, 8.186], [3.779, 5.342, 8.187], [1.261, 5.341, 8.187], [1.258, 1.781, 8.185], [2.519, 6.225, 8.185], [2.519, 3.575, 9.419], [3.777, 4.429, 9.417], [1.259, 4.427, 9.414], [3.775, 0.868, 9.414], [5.035, 3.574, 9.418], [1.257, 0.87, 9.417], [5.034, 0.017, 9.416], [2.516, 0.016, 9.415], [0.0, 2.985, 10.338], [2.52, 2.985, 10.338], [3.779, 5.018, 10.338], [3.775, 1.459, 10.339], [1.262, 5.018, 10.338], [1.258, 1.464, 10.335], [5.034, 6.548, 10.337], [2.515, 6.548, 10.336], [3.718, 1.431, 12.994], [1.206, 4.908, 12.998], [1.2, 0.571, 13.943], [3.726, 5.755, 13.946], [2.453, 3.162, 14.897], [4.973, 3.159, 14.91], [1.19, 5.839, 15.791], [3.712, 0.48, 15.786], [3.705, 4.925, 16.776], [1.195, 1.392, 16.775], [1.189, 4.088, 17.748], [3.713, 2.228, 17.747], [2.452, 6.72, 18.683], [4.969, 6.718, 18.68], [1.196, 2.23, 19.623], [3.708, 4.086, 19.621], [3.715, 1.389, 20.591], [1.191, 4.928, 20.59]]}}, {"contact_face": "(100)", "contact_strains_percent": [2.4, -3.5], "area_angstrom2": 53.8, "formula": "C168H24Au14Nb40", "electron_barrier_eV": 4.85, "hole_barrier_eV": 0.45, "interface_energy_J_per_m2": 1.3, "k_mesh": [4, 4, 1], "largest_force_eV_per_angstrom": 0.179, "relaxation_settled": true, "thickest_mixed_layer_angstrom": 0.0, "contact_atoms": 54, "contact_atoms_over_3.6_angstrom_from_the_semiconductors": 54, "structure_from_the_learned_potential": {"lattice_angstrom": [[0.0, 7.121, 0.0], [-7.553, 0.0, 0.0], [2.208, 1.637, 39.77]], "species": ["Au", "Au", "Nb", "Nb", "Nb", "Nb", "Nb", "Nb", "Nb", "Nb", "Nb", "Nb", "Au", "Au", "H", "H", "H", "H", "H", "H", "H", "H", "H", "H", "H", "H", "C", "C", "C", "C", "C", "C", "C", "C", "C", "C", "C", "C", "C", "C", "C", "C", "C", "C", "C", "C", "C", "C", "C", "C", "C", "C", "C", "C", "C", "C", "C", "C", "C", "C", "C", "C", "C", "C", "C", "C", "C", "C", "C", "C", "C", "C", "C", "C", "C", "C", "C", "C", "C", "C", "C", "C", "C", "C", "C", "C", "C", "C", "C", "C", "C", "C", "C", "C", "C", "C", "C", "C", "C", "C", "C", "C", "C", "C", "C", "C", "C", "C", "C", "C", "C", "C", "C", "C", "C", "C", "C", "C", "C", "C", "C", "C", "C", "C", "C", "C", "C", "C", "C", "C", "C", "C", "C", "C", "C", "C", "C", "C", "C", "C", "C", "C", "C", "C", "C", "C", "C", "C", "C", "C", "C", "C", "C", "C", "C", "C", "C", "C", "C", "C", "C", "C", "C", "C", "C", "C", "C", "C", "C", "C", "C", "C", "C", "C", "C", "C", "C", "C", "C", "C", "C", "C", "C", "C", "C", "C", "C", "C", "C", "C", "C", "C", "C", "C", "H", "H", "H", "H", "H", "H", "H", "H", "H", "H", "H", "H", "Au", "Au", "Nb", "Nb", "Nb", "Nb", "Nb", "Nb", "Nb", "Nb", "Nb", "Nb", "Au", "Au", "Nb", "Nb", "Au", "Au", "Nb", "Nb", "Nb", "Nb", "Nb", "Nb", "Nb", "Nb", "Au", "Au", "Nb", "Nb", "Nb", "Nb", "Au", "Au", "Nb", "Nb", "Nb", "Nb", "Nb", "Nb"], "cartesian_positions_angstrom": [[-4.88, 2.34, -14.734], [-1.101, 5.901, -14.735], [-2.082, 1.478, -14.648], [-5.856, 5.038, -14.642], [-0.119, 3.206, -14.633], [-3.895, 6.766, -14.634], [-2.991, 4.121, -13.22], [-6.764, 0.56, -13.217], [-5.804, 3.178, -12.191], [-0.204, 5.03, -12.204], [-3.972, 1.475, -12.203], [-2.034, 6.734, -12.198], [-4.894, 5.886, -12.066], [-1.119, 2.319, -12.072], [-6.293, 5.028, -9.065], [-5.038, 6.546, -9.072], [-5.033, 2.987, -9.069], [-2.518, 6.542, -9.072], [-3.778, 1.467, -9.071], [-2.514, 2.985, -9.068], [0.0, 2.986, -9.068], [-1.255, 1.465, -9.07], [-1.261, 5.026, -9.068], [-0.002, 6.546, -9.073], [-3.786, 5.025, -9.066], [-6.288, 1.465, -9.069], [-5.037, 0.017, -8.153], [-2.52, 3.58, -8.152], [-6.296, 4.432, -8.148], [-3.777, 0.867, -8.15], [0.0, 3.58, -8.15], [-5.036, 3.581, -8.147], [-2.515, 0.021, -8.152], [-3.778, 4.434, -8.148], [-1.256, 0.872, -8.152], [-6.295, 0.87, -8.152], [-1.26, 4.431, -8.148], [0.0, 0.017, -8.154], [-6.294, 1.782, -6.924], [-5.034, 2.665, -6.922], [-3.777, 5.348, -6.923], [-2.516, 2.671, -6.921], [-6.294, 5.344, -6.92], [-3.773, 1.785, -6.925], [-1.259, 1.786, -6.924], [-1.258, 5.346, -6.922], [0.001, 2.667, -6.922], [-2.517, 6.231, -6.922], [0.001, 6.229, -6.924], [-5.038, 6.23, -6.922], [-3.776, 4.452, -5.665], [-5.033, 3.559, -5.662], [-0.0, -0.0, -5.664], [-6.295, 0.892, -5.663], [-1.256, 4.452, -5.663], [-6.292, 4.451, -5.661], [-2.518, 0.001, -5.661], [0.003, 3.56, -5.662], [-2.515, 3.562, -5.661], [-3.777, 0.892, -5.664], [-5.036, 0.0, -5.662], [-1.259, 0.893, -5.665], [-1.258, 5.341, -4.405], [-5.034, 2.668, -4.404], [-2.517, 6.23, -4.404], [-6.293, 5.343, -4.403], [-6.293, 1.779, -4.404], [-7.553, 6.231, -4.405], [0.002, 2.67, -4.404], [-5.033, 6.23, -4.405], [-2.516, 2.67, -4.404], [-3.775, 5.34, -4.405], [-3.774, 1.78, -4.405], [-1.257, 1.78, -4.405], [0.0, 0.0, -3.147], [-1.259, 4.451, -3.147], [0.0, 3.561, -3.147], [-1.259, 0.89, -3.147], [-5.036, 0.0, -3.147], [-6.294, 4.451, -3.147], [-5.036, 3.561, -3.147], [-6.294, 0.89, -3.147], [-2.518, 0.0, -3.147], [-3.777, 4.451, -3.147], [-2.518, 3.561, -3.147], [-3.777, 0.89, -3.147], [-6.294, 1.78, -1.888], [0.0, 6.231, -1.888], [-6.294, 5.341, -1.888], [0.0, 2.67, -1.888], [-3.777, 1.78, -1.888], [-5.036, 6.231, -1.888], [-3.777, 5.341, -1.888], [-5.036, 2.67, -1.888], [-1.259, 1.78, -1.888], [-2.518, 6.231, -1.888], [-1.259, 5.341, -1.888], [-2.518, 2.67, -1.888], [-5.036, 3.561, -0.629], [-6.294, 0.89, -0.629], [-5.036, 0.0, -0.629], [-6.294, 4.451, -0.629], [-2.518, 3.561, -0.629], [-3.777, 0.89, -0.629], [-2.518, 0.0, -0.629], [-3.777, 4.451, -0.629], [0.0, 3.561, -0.629], [-1.259, 0.89, -0.629], [0.0, 0.0, -0.629], [-1.259, 4.451, -0.629], [-3.777, 5.341, 0.629], [-5.036, 2.67, 0.629], [-3.777, 1.78, 0.629], [-5.036, 6.231, 0.629], [-1.259, 5.341, 0.629], [-2.518, 2.67, 0.629], [-1.259, 1.78, 0.629], [-2.518, 6.231, 0.629], [-6.294, 5.341, 0.629], [-7.553, 2.67, 0.629], [-6.294, 1.78, 0.629], [-7.553, 6.231, 0.629], [-2.518, 0.0, 1.888], [-3.777, 4.451, 1.888], [-2.518, 3.561, 1.888], [-3.777, 0.89, 1.888], [0.0, 0.0, 1.888], [-1.259, 4.451, 1.888], [0.0, 3.561, 1.888], [-1.259, 0.89, 1.888], [-5.036, 0.0, 1.888], [-6.294, 4.451, 1.888], [-5.036, 3.561, 1.888], [-6.294, 0.89, 1.888], [-1.259, 1.78, 3.147], [-2.518, 6.231, 3.147], [-1.259, 5.341, 3.147], [-2.518, 2.67, 3.147], [-6.294, 1.78, 3.147], [-7.553, 6.231, 3.147], [-6.294, 5.341, 3.147], [-7.553, 2.67, 3.147], [-3.777, 1.78, 3.147], [-5.036, 6.231, 3.147], [-3.777, 5.341, 3.147], [-5.036, 2.67, 3.147], [-5.031, 3.562, 4.404], [-1.256, 0.888, 4.406], [-3.777, 0.889, 4.404], [-1.26, 4.451, 4.403], [-2.517, 0.002, 4.403], [-3.773, 4.453, 4.406], [-5.035, 0.0, 4.406], [-0.0, 3.562, 4.403], [-6.293, 4.45, 4.403], [-6.293, 0.89, 4.405], [0.003, -0.001, 4.406], [-2.517, 3.559, 4.405], [-5.032, 2.67, 5.659], [-2.517, 6.232, 5.661], [-3.774, 1.778, 5.663], [-7.549, 2.674, 5.662], [-1.254, 1.781, 5.662], [-6.296, 5.338, 5.664], [-5.036, 6.228, 5.663], [-1.258, 5.341, 5.662], [-3.775, 5.341, 5.666], [-7.553, 6.231, 5.664], [-6.292, 1.78, 5.664], [-2.516, 2.67, 5.664], [-2.516, 0.002, 6.922], [-5.037, 3.559, 6.922], [-1.256, 4.449, 6.922], [-5.033, 0.002, 6.923], [-3.774, 0.886, 6.922], [-6.294, 4.447, 6.924], [-3.777, 4.444, 6.924], [0.002, 3.564, 6.924], [-6.293, 0.884, 6.922], [-7.554, 0.005, 6.922], [-2.515, 3.567, 6.921], [-1.26, 0.889, 6.922], [-6.294, 5.356, 8.156], [-7.554, 2.653, 8.151], [-5.036, 2.649, 8.152], [-2.515, 6.211, 8.151], [-1.258, 5.359, 8.153], [-7.553, 6.211, 8.148], [-2.522, 2.652, 8.145], [-5.035, 6.206, 8.149], [-6.298, 1.798, 8.148], [-3.775, 5.36, 8.151], [-1.26, 1.803, 8.15], [-3.776, 1.797, 8.151], [-1.261, 4.764, 9.068], [-5.037, 3.241, 9.069], [-3.773, 1.203, 9.068], [-2.511, 6.804, 9.07], [-7.553, 6.805, 9.065], [-7.556, 3.246, 9.07], [-6.291, 4.762, 9.074], [-2.523, 3.25, 9.065], [-3.774, 4.761, 9.072], [-5.037, 6.809, 9.066], [-1.263, 1.209, 9.069], [-6.298, 1.2, 9.066], [-2.674, 0.394, 12.042], [-6.452, 3.962, 12.047], [-3.597, 4.8, 12.174], [-1.759, 3.11, 12.173], [-5.528, 6.674, 12.178], [-7.365, 1.247, 12.184], [-0.781, 5.75, 13.193], [-4.554, 2.187, 13.195], [-1.682, 1.271, 14.61], [-7.419, 3.104, 14.622], [-5.456, 4.83, 14.613], [-3.642, 6.664, 14.621], [-2.663, 3.96, 14.71], [-6.441, 0.398, 14.714], [-4.555, 2.184, 15.879], [-0.779, 5.744, 15.876], [-2.66, 0.41, 17.233], [-6.438, 3.97, 17.234], [-1.688, 3.112, 17.268], [-5.464, 6.673, 17.27], [-3.638, 4.827, 17.268], [-7.415, 1.267, 17.27], [-4.555, 2.191, 18.516], [-0.778, 5.752, 18.515], [-7.412, 3.121, 19.872], [-3.634, 6.681, 19.872], [-2.663, 3.967, 19.872], [-6.439, 0.406, 19.873], [-1.686, 1.265, 19.874], [-5.462, 4.825, 19.873], [-4.557, 2.19, 21.225], [-0.781, 5.751, 21.224], [-2.666, 0.413, 22.511], [-6.442, 3.974, 22.51], [-1.694, 3.117, 22.481], [-5.47, 6.678, 22.48], [-3.644, 4.833, 22.474], [-7.42, 1.272, 22.474], [-4.558, 2.196, 23.865], [-0.781, 5.756, 23.862]]}, "structure_relaxed_in_r2scan": {"lattice_angstrom": [[0.0, 7.121, 0.0], [-7.553, 0.0, 0.0], [2.222, 1.632, 39.337]], "species": ["Au", "Au", "Nb", "Nb", "Nb", "Nb", "Nb", "Nb", "Nb", "Nb", "Nb", "Nb", "Au", "Au", "H", "H", "H", "H", "H", "H", "H", "H", "H", "H", "H", "H", "C", "C", "C", "C", "C", "C", "C", "C", "C", "C", "C", "C", "C", "C", "C", "C", "C", "C", "C", "C", "C", "C", "C", "C", "C", "C", "C", "C", "C", "C", "C", "C", "C", "C", "C", "C", "C", "C", "C", "C", "C", "C", "C", "C", "C", "C", "C", "C", "C", "C", "C", "C", "C", "C", "C", "C", "C", "C", "C", "C", "C", "C", "C", "C", "C", "C", "C", "C", "C", "C", "C", "C", "C", "C", "C", "C", "C", "C", "C", "C", "C", "C", "C", "C", "C", "C", "C", "C", "C", "C", "C", "C", "C", "C", "C", "C", "C", "C", "C", "C", "C", "C", "C", "C", "C", "C", "C", "C", "C", "C", "C", "C", "C", "C", "C", "C", "C", "C", "C", "C", "C", "C", "C", "C", "C", "C", "C", "C", "C", "C", "C", "C", "C", "C", "C", "C", "C", "C", "C", "C", "C", "C", "C", "C", "C", "C", "C", "C", "C", "C", "C", "C", "C", "C", "C", "C", "C", "C", "C", "C", "C", "C", "C", "C", "C", "C", "C", "C", "H", "H", "H", "H", "H", "H", "H", "H", "H", "H", "H", "H", "Au", "Au", "Nb", "Nb", "Nb", "Nb", "Nb", "Nb", "Nb", "Nb", "Nb", "Nb", "Au", "Au", "Nb", "Nb", "Au", "Au", "Nb", "Nb", "Nb", "Nb", "Nb", "Nb", "Nb", "Nb", "Au", "Au", "Nb", "Nb", "Nb", "Nb", "Au", "Au", "Nb", "Nb", "Nb", "Nb", "Nb", "Nb"], "cartesian_positions_angstrom": [[-4.888, 2.331, -14.454], [-1.111, 5.894, -14.451], [-2.093, 1.458, -14.384], [-5.868, 5.018, -14.378], [-0.131, 3.208, -14.386], [-3.906, 6.768, -14.38], [-3.004, 4.116, -13.015], [-6.776, 0.552, -13.016], [-5.804, 3.206, -11.951], [-0.193, 5.023, -11.95], [-3.965, 1.466, -11.949], [-2.034, 6.762, -11.947], [-4.89, 5.899, -11.79], [-1.111, 2.333, -11.799], [-6.295, 5.025, -9.078], [-5.04, 6.548, -9.078], [-5.037, 2.997, -9.088], [-2.525, 6.549, -9.086], [-3.778, 1.462, -9.09], [-2.511, 2.996, -9.082], [-0.006, 2.981, -9.074], [-1.255, 1.469, -9.077], [-1.262, 5.013, -9.087], [-0.0, 6.56, -9.086], [-3.78, 5.022, -9.078], [-6.306, 1.454, -9.087], [-5.042, 0.015, -8.155], [-2.518, 3.578, -8.157], [-6.299, 4.433, -8.155], [-3.781, 0.867, -8.161], [-0.002, 3.576, -8.154], [-5.038, 3.584, -8.157], [-2.517, 0.023, -8.159], [-3.776, 4.434, -8.156], [-1.258, 0.877, -8.157], [-6.299, 0.872, -8.159], [-1.26, 4.428, -8.156], [-0.003, 0.02, -8.158], [-6.292, 1.782, -6.928], [-5.033, 2.667, -6.93], [-3.778, 5.344, -6.925], [-2.513, 2.667, -6.927], [-6.295, 5.344, -6.925], [-3.774, 1.783, -6.931], [-1.255, 1.784, -6.925], [-1.259, 5.343, -6.93], [0.004, 2.666, -6.925], [-2.518, 6.228, -6.93], [-0.001, 6.228, -6.929], [-5.035, 6.227, -6.925], [-3.779, 4.45, -5.665], [-5.038, 3.559, -5.665], [-0.001, -0.001, -5.666], [-6.295, 0.891, -5.665], [-1.262, 4.45, -5.665], [-6.298, 4.45, -5.664], [-2.517, 0.001, -5.666], [-0.004, 3.559, -5.665], [-2.521, 3.559, -5.665], [-3.778, 0.889, -5.666], [-5.038, -0.002, -5.665], [-1.258, 0.892, -5.665], [-1.255, 5.34, -4.406], [-5.034, 2.67, -4.406], [-2.515, 6.231, -4.407], [-6.29, 5.341, -4.406], [-6.293, 1.78, -4.407], [-7.549, 6.232, -4.407], [0.0, 2.67, -4.406], [-5.031, 6.233, -4.406], [-2.516, 2.67, -4.406], [-3.774, 5.34, -4.406], [-3.775, 1.78, -4.407], [-1.259, 1.779, -4.406], [0.0, 0.0, -3.147], [-1.259, 4.451, -3.147], [0.0, 3.561, -3.147], [-1.259, 0.89, -3.147], [-5.036, 0.0, -3.147], [-6.294, 4.451, -3.147], [-5.036, 3.561, -3.147], [-6.294, 0.89, -3.147], [-2.518, 0.0, -3.147], [-3.777, 4.451, -3.147], [-2.518, 3.561, -3.147], [-3.777, 0.89, -3.147], [-6.294, 1.78, -1.888], [0.0, 6.231, -1.888], [-6.294, 5.341, -1.888], [0.0, 2.67, -1.888], [-3.777, 1.78, -1.888], [-5.036, 6.231, -1.888], [-3.777, 5.341, -1.888], [-5.036, 2.67, -1.888], [-1.259, 1.78, -1.888], [-2.518, 6.231, -1.888], [-1.259, 5.341, -1.888], [-2.518, 2.67, -1.888], [-5.036, 3.561, -0.629], [-6.294, 0.89, -0.629], [-5.036, 0.0, -0.629], [-6.294, 4.451, -0.629], [-2.518, 3.561, -0.629], [-3.777, 0.89, -0.629], [-2.518, 0.0, -0.629], [-3.777, 4.451, -0.629], [0.0, 3.561, -0.629], [-1.259, 0.89, -0.629], [0.0, 0.0, -0.629], [-1.259, 4.451, -0.629], [-3.777, 5.341, 0.629], [-5.036, 2.67, 0.629], [-3.777, 1.78, 0.629], [-5.036, 6.231, 0.629], [-1.259, 5.341, 0.629], [-2.518, 2.67, 0.629], [-1.259, 1.78, 0.629], [-2.518, 6.231, 0.629], [-6.294, 5.341, 0.629], [-7.553, 2.67, 0.629], [-6.294, 1.78, 0.629], [-7.553, 6.231, 0.629], [-2.518, 0.0, 1.888], [-3.777, 4.451, 1.888], [-2.518, 3.561, 1.888], [-3.777, 0.89, 1.888], [0.0, 0.0, 1.888], [-1.259, 4.451, 1.888], [0.0, 3.561, 1.888], [-1.259, 0.89, 1.888], [-5.036, 0.0, 1.888], [-6.294, 4.451, 1.888], [-5.036, 3.561, 1.888], [-6.294, 0.89, 1.888], [-1.259, 1.78, 3.147], [-2.518, 6.231, 3.147], [-1.259, 5.341, 3.147], [-2.518, 2.67, 3.147], [-6.294, 1.78, 3.147], [-7.553, 6.231, 3.147], [-6.294, 5.341, 3.147], [-7.553, 2.67, 3.147], [-3.777, 1.78, 3.147], [-5.036, 6.231, 3.147], [-3.777, 5.341, 3.147], [-5.036, 2.67, 3.147], [-5.034, 3.559, 4.406], [-1.258, 0.891, 4.404], [-3.774, 0.892, 4.407], [-1.255, 4.452, 4.407], [-2.516, -0.002, 4.408], [-3.775, 4.45, 4.408], [-5.034, -0.001, 4.406], [0.003, 3.56, 4.407], [-6.291, 4.45, 4.407], [-6.293, 0.891, 4.408], [0.001, -0.0, 4.406], [-2.515, 3.562, 4.408], [-5.034, 2.672, 5.667], [-2.518, 6.232, 5.667], [-3.775, 1.78, 5.668], [-7.553, 2.67, 5.665], [-1.259, 1.779, 5.664], [-6.295, 5.341, 5.664], [-5.036, 6.232, 5.666], [-1.259, 5.34, 5.668], [-3.777, 5.34, 5.668], [-7.553, 6.232, 5.666], [-6.294, 1.781, 5.666], [-2.516, 2.672, 5.666], [-2.515, 0.004, 6.928], [-5.037, 3.563, 6.928], [-1.256, 4.45, 6.931], [-5.035, 0.002, 6.93], [-3.775, 0.886, 6.929], [-6.294, 4.448, 6.925], [-3.778, 4.447, 6.933], [0.001, 3.563, 6.925], [-6.294, 0.889, 6.932], [-7.552, 0.002, 6.929], [-2.516, 3.564, 6.933], [-1.256, 0.887, 6.926], [-6.298, 5.358, 8.156], [-7.556, 2.652, 8.154], [-5.035, 2.653, 8.16], [-2.517, 6.219, 8.16], [-1.262, 5.36, 8.162], [-7.555, 6.21, 8.158], [-2.52, 2.648, 8.161], [-5.037, 6.21, 8.16], [-6.294, 1.805, 8.159], [-3.774, 5.362, 8.164], [-1.261, 1.798, 8.156], [-3.779, 1.794, 8.163], [-1.255, 4.779, 9.089], [-5.044, 3.237, 9.084], [-3.774, 1.207, 9.085], [-2.52, 6.81, 9.081], [-7.558, 6.793, 9.085], [-7.548, 3.245, 9.075], [-6.302, 4.766, 9.076], [-2.522, 3.235, 9.09], [-3.776, 4.767, 9.09], [-5.03, 6.802, 9.088], [-1.267, 1.206, 9.078], [-6.292, 1.221, 9.089], [-2.664, 0.403, 11.882], [-6.443, 3.968, 11.885], [-3.59, 4.832, 12.043], [-1.748, 3.097, 12.043], [-5.518, 6.661, 12.043], [-7.362, 1.276, 12.046], [-0.778, 5.746, 13.107], [-4.553, 2.184, 13.106], [-1.686, 1.281, 14.475], [-7.423, 3.091, 14.476], [-5.462, 4.842, 14.477], [-3.647, 6.653, 14.475], [-2.666, 3.968, 14.548], [-6.443, 0.406, 14.548], [-4.554, 2.186, 15.811], [-0.776, 5.746, 15.811], [-2.665, 0.406, 17.118], [-6.442, 3.966, 17.118], [-1.723, 3.095, 17.09], [-5.499, 6.655, 17.089], [-3.609, 4.838, 17.09], [-7.385, 1.277, 17.09], [-4.554, 2.185, 18.378], [-0.777, 5.746, 18.378], [-7.396, 3.091, 19.715], [-3.62, 6.652, 19.716], [-2.666, 3.966, 19.717], [-6.443, 0.406, 19.718], [-1.714, 1.279, 19.719], [-5.491, 4.84, 19.718], [-4.554, 2.185, 21.056], [-0.779, 5.747, 21.056], [-2.668, 0.405, 22.318], [-6.444, 3.965, 22.313], [-1.723, 3.094, 22.342], [-5.5, 6.655, 22.343], [-3.609, 4.837, 22.344], [-7.387, 1.276, 22.345], [-4.556, 2.186, 23.623], [-0.777, 5.745, 23.623]]}}, {"contact_face": "(100)", "contact_strains_percent": [2.4, -3.5], "area_angstrom2": 53.8, "formula": "C180H24Au14Nb40", "electron_barrier_eV": 4.85, "hole_barrier_eV": 0.44, "interface_energy_J_per_m2": 1.24, "k_mesh": [6, 4, 1], "largest_force_eV_per_angstrom": 0.245, "relaxation_settled": true, "thickest_mixed_layer_angstrom": 0.0, "contact_atoms": 54, "contact_atoms_over_3.6_angstrom_from_the_semiconductors": 54, "structure_from_the_learned_potential": {"lattice_angstrom": [[5.035, 0.0, 0.0], [0.0, 10.682, 0.0], [-0.124, -1.702, 41.359]], "species": ["Au", "Au", "Nb", "Nb", "Nb", "Nb", "Nb", "Nb", "Nb", "Nb", "Nb", "Nb", "Au", "Au", "H", "H", "H", "H", "H", "H", "H", "H", "H", "H", "H", "H", "C", "C", "C", "C", "C", "C", "C", "C", "C", "C", "C", "C", "C", "C", "C", "C", "C", "C", "C", "C", "C", "C", "C", "C", "C", "C", "C", "C", "C", "C", "C", "C", "C", "C", "C", "C", "C", "C", "C", "C", "C", "C", "C", "C", "C", "C", "C", "C", "C", "C", "C", "C", "C", "C", "C", "C", "C", "C", "C", "C", "C", "C", "C", "C", "C", "C", "C", "C", "C", "C", "C", "C", "C", "C", "C", "C", "C", "C", "C", "C", "C", "C", "C", "C", "C", "C", "C", "C", "C", "C", "C", "C", "C", "C", "C", "C", "C", "C", "C", "C", "C", "C", "C", "C", "C", "C", "C", "C", "C", "C", "C", "C", "C", "C", "C", "C", "C", "C", "C", "C", "C", "C", "C", "C", "C", "C", "C", "C", "C", "C", "C", "C", "C", "C", "C", "C", "C", "C", "C", "C", "C", "C", "C", "C", "C", "C", "C", "C", "C", "C", "C", "C", "C", "C", "C", "C", "C", "C", "C", "C", "C", "C", "C", "C", "C", "C", "C", "C", "C", "C", "C", "C", "C", "C", "C", "C", "C", "C", "C", "C", "H", "H", "H", "H", "H", "H", "H", "H", "H", "H", "H", "H", "Au", "Au", "Nb", "Nb", "Nb", "Nb", "Nb", "Nb", "Nb", "Nb", "Nb", "Nb", "Au", "Au", "Nb", "Nb", "Au", "Au", "Nb", "Nb", "Nb", "Nb", "Nb", "Nb", "Nb", "Nb", "Nb", "Nb", "Au", "Au", "Nb", "Nb", "Au", "Au", "Nb", "Nb", "Nb", "Nb", "Nb", "Nb"], "cartesian_positions_angstrom": [[4.461, 3.985, -14.873], [4.462, 9.326, -14.864], [3.219, 6.661, -14.783], [3.218, 1.316, -14.781], [0.672, 1.318, -14.785], [0.674, 6.66, -14.785], [1.943, 9.332, -13.345], [1.942, 3.991, -13.347], [4.449, 5.265, -12.344], [4.453, 2.726, -12.338], [4.451, 10.608, -12.331], [4.452, 8.064, -12.328], [1.938, 1.325, -12.208], [1.937, 6.659, -12.208], [3.776, 5.036, -9.07], [2.518, 6.552, -9.074], [3.78, 1.457, -9.061], [1.267, 1.459, -9.073], [1.266, 5.034, -9.07], [2.518, 2.984, -9.063], [0.004, 2.99, -9.069], [3.781, 8.588, -9.066], [5.044, 10.103, -9.077], [1.255, 8.594, -9.061], [0.006, 6.541, -9.07], [2.521, 10.1, -9.067], [1.262, 4.438, -8.155], [3.78, 0.864, -8.142], [3.779, 4.436, -8.153], [2.518, 7.138, -8.152], [2.519, 3.582, -8.148], [0.007, 0.016, -8.155], [3.778, 7.989, -8.148], [2.52, 0.01, -8.149], [0.001, 7.135, -8.151], [1.258, 7.992, -8.149], [1.265, 0.871, -8.152], [0.004, 3.585, -8.15], [3.778, 8.906, -6.923], [3.775, 5.344, -6.922], [1.26, 8.905, -6.922], [2.518, 9.788, -6.917], [3.781, 1.782, -6.919], [1.258, 5.342, -6.923], [-0.0, 6.225, -6.923], [0.002, 9.79, -6.923], [2.516, 6.226, -6.924], [1.261, 1.785, -6.923], [2.522, 2.669, -6.919], [0.002, 2.672, -6.922], [5.039, -0.001, -5.664], [2.514, 7.117, -5.666], [2.521, -0.002, -5.662], [-0.004, 7.118, -5.667], [3.773, 8.012, -5.665], [2.52, 3.559, -5.66], [1.263, 0.892, -5.664], [1.255, 8.009, -5.667], [0.0, 3.563, -5.662], [1.262, 4.453, -5.664], [3.775, 4.452, -5.664], [3.78, 0.89, -5.662], [5.037, 9.793, -4.406], [2.518, 6.232, -4.407], [2.517, 9.793, -4.406], [0.001, 6.234, -4.408], [0.002, 2.673, -4.406], [2.52, 2.67, -4.406], [3.777, 8.903, -4.406], [1.26, 1.781, -4.406], [3.778, 5.342, -4.407], [1.259, 5.341, -4.406], [1.26, 8.9, -4.41], [3.78, 1.78, -4.406], [0.0, 7.121, -3.147], [3.777, 4.451, -3.147], [0.0, 0.0, -3.147], [3.777, 8.011, -3.147], [0.0, 3.561, -3.147], [3.777, 0.89, -3.147], [2.518, 7.121, -3.147], [1.259, 4.451, -3.147], [2.518, 0.0, -3.147], [1.259, 8.011, -3.147], [2.518, 3.561, -3.147], [1.259, 0.89, -3.147], [1.259, 8.902, -1.888], [0.0, 6.231, -1.888], [1.259, 1.78, -1.888], [0.0, 9.792, -1.888], [1.259, 5.341, -1.888], [0.0, 2.67, -1.888], [3.777, 8.902, -1.888], [2.518, 6.231, -1.888], [3.777, 1.78, -1.888], [2.518, 9.792, -1.888], [3.777, 5.341, -1.888], [2.518, 2.67, -1.888], [2.518, 0.0, -0.629], [1.259, 8.011, -0.629], [2.518, 3.561, -0.629], [1.259, 0.89, -0.629], [2.518, 7.121, -0.629], [1.259, 4.451, -0.629], [0.0, 0.0, -0.629], [3.777, 8.011, -0.629], [0.0, 3.561, -0.629], [3.777, 0.89, -0.629], [0.0, 7.121, -0.629], [3.777, 4.451, -0.629], [3.777, 1.78, 0.629], [2.518, 9.792, 0.629], [3.777, 5.341, 0.629], [2.518, 2.67, 0.629], [3.777, 8.902, 0.629], [2.518, 6.231, 0.629], [1.259, 1.78, 0.629], [0.0, 9.792, 0.629], [1.259, 5.341, 0.629], [0.0, 2.67, 0.629], [1.259, 8.902, 0.629], [0.0, 6.231, 0.629], [0.0, 3.561, 1.888], [3.777, 0.89, 1.888], [0.0, 7.121, 1.888], [3.777, 4.451, 1.888], [0.0, 0.0, 1.888], [3.777, 8.011, 1.888], [2.518, 3.561, 1.888], [1.259, 0.89, 1.888], [2.518, 7.121, 1.888], [1.259, 4.451, 1.888], [2.518, 0.0, 1.888], [1.259, 8.011, 1.888], [1.259, 5.341, 3.147], [0.0, 2.67, 3.147], [1.259, 8.902, 3.147], [0.0, 6.231, 3.147], [1.259, 1.78, 3.147], [0.0, 9.792, 3.147], [3.777, 5.341, 3.147], [2.518, 2.67, 3.147], [3.777, 8.902, 3.147], [2.518, 6.231, 3.147], [3.777, 1.78, 3.147], [2.518, 9.792, 3.147], [0.002, 3.56, 4.408], [1.26, 8.011, 4.404], [5.038, 7.121, 4.406], [3.779, 4.448, 4.403], [3.779, 0.888, 4.403], [1.262, 4.447, 4.405], [0.002, 0.001, 4.402], [2.518, 0.003, 4.403], [1.259, 0.89, 4.4], [3.779, 8.012, 4.407], [2.519, 7.122, 4.406], [2.521, 3.559, 4.407], [3.779, 5.338, 5.66], [1.258, 1.775, 5.66], [1.26, 8.901, 5.66], [-0.001, 2.667, 5.66], [3.777, 1.774, 5.659], [2.518, 9.794, 5.658], [0.005, 6.23, 5.663], [2.52, 6.232, 5.662], [2.519, 2.666, 5.662], [3.775, 8.903, 5.663], [1.263, 5.336, 5.662], [5.036, 9.794, 5.659], [3.776, 4.45, 6.917], [-0.0, 3.557, 6.916], [1.26, 8.014, 6.916], [2.516, 10.68, 6.916], [2.52, 3.554, 6.918], [1.261, 4.447, 6.919], [3.774, 0.891, 6.918], [3.778, 8.011, 6.916], [2.518, 7.121, 6.919], [1.258, 0.891, 6.919], [0.002, 7.121, 6.919], [5.035, 10.682, 6.914], [0.002, 2.672, 8.181], [2.518, 2.667, 8.181], [1.259, 5.342, 8.176], [3.779, 1.786, 8.178], [2.518, 9.793, 8.18], [1.258, 8.91, 8.173], [2.519, 6.225, 8.176], [1.258, 1.786, 8.174], [5.035, 6.226, 8.177], [3.777, 8.908, 8.174], [3.777, 5.339, 8.177], [-0.0, 9.794, 8.177], [2.52, 3.578, 9.409], [3.773, 0.875, 9.408], [1.264, 4.431, 9.408], [3.778, 4.428, 9.406], [1.257, 0.876, 9.404], [0.004, 3.583, 9.41], [2.517, 7.142, 9.4], [2.516, 0.025, 9.408], [-0.002, 0.027, 9.404], [3.777, 7.99, 9.399], [5.037, 7.144, 9.402], [1.26, 7.996, 9.402], [2.526, 2.981, 10.325], [3.774, 1.472, 10.326], [1.256, 1.471, 10.32], [2.516, 6.547, 10.316], [3.774, 5.024, 10.322], [1.266, 5.015, 10.332], [0.003, 2.988, 10.33], [2.51, 10.121, 10.332], [3.777, 8.585, 10.318], [0.001, 10.117, 10.322], [1.26, 8.594, 10.315], [5.04, 6.553, 10.323], [1.832, 4.948, 13.477], [1.831, 10.283, 13.481], [4.348, 1.01, 13.609], [4.35, 3.548, 13.613], [4.35, 6.353, 13.617], [4.348, 8.887, 13.622], [1.837, 7.618, 14.621], [1.837, 2.279, 14.62], [3.106, 4.94, 16.056], [3.108, 10.283, 16.059], [0.563, 4.941, 16.06], [0.565, 10.284, 16.06], [4.355, 2.267, 16.145], [4.355, 7.607, 16.152], [1.836, 2.277, 17.34], [1.836, 7.619, 17.341], [1.833, 10.289, 18.68], [1.833, 4.948, 18.678], [4.348, 3.605, 18.713], [4.348, 8.946, 18.718], [4.349, 0.95, 18.718], [4.348, 6.291, 18.724], [1.83, 2.28, 19.941], [1.83, 7.62, 19.943], [0.569, 10.285, 21.312], [0.569, 4.944, 21.31], [3.091, 10.286, 21.322], [3.091, 4.946, 21.323], [4.347, 2.274, 21.318], [4.347, 7.615, 21.323], [1.826, 2.289, 22.687], [1.826, 7.63, 22.689], [1.823, 10.299, 23.955], [1.822, 4.958, 23.954], [4.34, 3.614, 23.918], [4.34, 8.954, 23.924], [4.34, 0.958, 23.92], [4.34, 6.299, 23.926], [1.819, 2.289, 25.288], [1.819, 7.629, 25.291]]}, "structure_relaxed_in_r2scan": {"lattice_angstrom": [[5.035, 0.0, 0.0], [0.0, 10.682, 0.0], [-0.117, -1.722, 41.116]], "species": ["Au", "Au", "Nb", "Nb", "Nb", "Nb", "Nb", "Nb", "Nb", "Nb", "Nb", "Nb", "Au", "Au", "H", "H", "H", "H", "H", "H", "H", "H", "H", "H", "H", "H", "C", "C", "C", "C", "C", "C", "C", "C", "C", "C", "C", "C", "C", "C", "C", "C", "C", "C", "C", "C", "C", "C", "C", "C", "C", "C", "C", "C", "C", "C", "C", "C", "C", "C", "C", "C", "C", "C", "C", "C", "C", "C", "C", "C", "C", "C", "C", "C", "C", "C", "C", "C", "C", "C", "C", "C", "C", "C", "C", "C", "C", "C", "C", "C", "C", "C", "C", "C", "C", "C", "C", "C", "C", "C", "C", "C", "C", "C", "C", "C", "C", "C", "C", "C", "C", "C", "C", "C", "C", "C", "C", "C", "C", "C", "C", "C", "C", "C", "C", "C", "C", "C", "C", "C", "C", "C", "C", "C", "C", "C", "C", "C", "C", "C", "C", "C", "C", "C", "C", "C", "C", "C", "C", "C", "C", "C", "C", "C", "C", "C", "C", "C", "C", "C", "C", "C", "C", "C", "C", "C", "C", "C", "C", "C", "C", "C", "C", "C", "C", "C", "C", "C", "C", "C", "C", "C", "C", "C", "C", "C", "C", "C", "C", "C", "C", "C", "C", "C", "C", "C", "C", "C", "C", "C", "C", "C", "C", "C", "C", "C", "H", "H", "H", "H", "H", "H", "H", "H", "H", "H", "H", "H", "Au", "Au", "Nb", "Nb", "Nb", "Nb", "Nb", "Nb", "Nb", "Nb", "Nb", "Nb", "Au", "Au", "Nb", "Nb", "Au", "Au", "Nb", "Nb", "Nb", "Nb", "Nb", "Nb", "Nb", "Nb", "Nb", "Nb", "Au", "Au", "Nb", "Nb", "Au", "Au", "Nb", "Nb", "Nb", "Nb", "Nb", "Nb"], "cartesian_positions_angstrom": [[4.463, 4.0, -14.727], [4.464, 9.342, -14.72], [3.234, 6.673, -14.658], [3.234, 1.329, -14.655], [0.657, 1.33, -14.655], [0.658, 6.672, -14.656], [1.947, 9.342, -13.153], [1.946, 4.0, -13.155], [4.463, 5.316, -12.236], [4.462, 2.686, -12.233], [4.462, 10.65, -12.221], [4.463, 8.034, -12.222], [1.944, 1.331, -12.042], [1.945, 6.671, -12.043], [3.768, 5.031, -9.076], [2.514, 6.557, -9.081], [3.768, 1.454, -9.073], [1.263, 1.451, -9.076], [1.265, 5.026, -9.08], [2.514, 2.991, -9.075], [0.004, 2.992, -9.075], [3.775, 8.586, -9.082], [5.04, 10.105, -9.084], [1.264, 8.585, -9.081], [0.01, 6.551, -9.078], [2.513, 10.107, -9.079], [1.26, 4.437, -8.16], [3.775, 0.864, -8.151], [3.775, 4.435, -8.157], [2.519, 7.142, -8.158], [2.517, 3.582, -8.156], [0.0, 0.015, -8.161], [3.778, 7.994, -8.159], [2.516, 0.012, -8.158], [0.002, 7.142, -8.156], [1.261, 7.995, -8.161], [1.259, 0.867, -8.152], [0.001, 3.585, -8.154], [3.778, 8.906, -6.93], [3.776, 5.346, -6.926], [1.26, 8.904, -6.929], [2.518, 9.788, -6.925], [3.777, 1.783, -6.926], [1.26, 5.342, -6.927], [0.001, 6.228, -6.928], [0.002, 9.79, -6.928], [2.517, 6.231, -6.927], [1.26, 1.784, -6.925], [2.519, 2.67, -6.925], [0.0, 2.669, -6.927], [5.034, -0.001, -5.665], [2.518, 7.12, -5.665], [2.516, -0.002, -5.664], [0.001, 7.12, -5.668], [3.778, 8.013, -5.668], [2.518, 3.561, -5.664], [1.258, 0.891, -5.665], [1.259, 8.013, -5.667], [-0.001, 3.561, -5.664], [1.26, 4.452, -5.664], [3.776, 4.452, -5.665], [3.775, 0.89, -5.666], [5.034, 9.792, -4.408], [2.518, 6.231, -4.406], [2.517, 9.791, -4.406], [0.0, 6.233, -4.409], [-0.0, 2.671, -4.406], [2.518, 2.672, -4.407], [3.776, 8.901, -4.408], [1.259, 1.781, -4.406], [3.777, 5.341, -4.407], [1.258, 5.341, -4.406], [1.258, 8.901, -4.408], [3.777, 1.78, -4.408], [0.0, 7.121, -3.147], [3.777, 4.451, -3.147], [0.0, 0.0, -3.147], [3.777, 8.011, -3.147], [0.0, 3.561, -3.147], [3.777, 0.89, -3.147], [2.518, 7.121, -3.147], [1.259, 4.451, -3.147], [2.518, 0.0, -3.147], [1.259, 8.011, -3.147], [2.518, 3.561, -3.147], [1.259, 0.89, -3.147], [1.259, 8.902, -1.888], [0.0, 6.231, -1.888], [1.259, 1.78, -1.888], [0.0, 9.792, -1.888], [1.259, 5.341, -1.888], [0.0, 2.67, -1.888], [3.777, 8.902, -1.888], [2.518, 6.231, -1.888], [3.777, 1.78, -1.888], [2.518, 9.792, -1.888], [3.777, 5.341, -1.888], [2.518, 2.67, -1.888], [2.518, 0.0, -0.629], [1.259, 8.011, -0.629], [2.518, 3.561, -0.629], [1.259, 0.89, -0.629], [2.518, 7.121, -0.629], [1.259, 4.451, -0.629], [0.0, 0.0, -0.629], [3.777, 8.011, -0.629], [0.0, 3.561, -0.629], [3.777, 0.89, -0.629], [0.0, 7.121, -0.629], [3.777, 4.451, -0.629], [3.777, 1.78, 0.629], [2.518, 9.792, 0.629], [3.777, 5.341, 0.629], [2.518, 2.67, 0.629], [3.777, 8.902, 0.629], [2.518, 6.231, 0.629], [1.259, 1.78, 0.629], [0.0, 9.792, 0.629], [1.259, 5.341, 0.629], [0.0, 2.67, 0.629], [1.259, 8.902, 0.629], [0.0, 6.231, 0.629], [0.0, 3.561, 1.888], [3.777, 0.89, 1.888], [0.0, 7.121, 1.888], [3.777, 4.451, 1.888], [0.0, 0.0, 1.888], [3.777, 8.011, 1.888], [2.518, 3.561, 1.888], [1.259, 0.89, 1.888], [2.518, 7.121, 1.888], [1.259, 4.451, 1.888], [2.518, 0.0, 1.888], [1.259, 8.011, 1.888], [1.259, 5.341, 3.147], [0.0, 2.67, 3.147], [1.259, 8.902, 3.147], [0.0, 6.231, 3.147], [1.259, 1.78, 3.147], [0.0, 9.792, 3.147], [3.777, 5.341, 3.147], [2.518, 2.67, 3.147], [3.777, 8.902, 3.147], [2.518, 6.231, 3.147], [3.777, 1.78, 3.147], [2.518, 9.792, 3.147], [0.001, 3.56, 4.407], [1.259, 8.014, 4.407], [5.035, 7.122, 4.406], [3.777, 4.451, 4.406], [3.778, 0.892, 4.407], [1.26, 4.452, 4.407], [0.001, 0.001, 4.405], [2.518, 0.002, 4.405], [1.259, 0.893, 4.406], [3.776, 8.014, 4.408], [2.518, 7.122, 4.407], [2.518, 3.56, 4.406], [3.778, 5.341, 5.665], [1.259, 1.781, 5.666], [1.259, 8.903, 5.666], [-0.0, 2.672, 5.667], [3.777, 1.78, 5.667], [2.518, 9.794, 5.663], [0.001, 6.233, 5.666], [2.52, 6.234, 5.666], [2.518, 2.672, 5.666], [3.777, 8.903, 5.667], [1.26, 5.342, 5.665], [5.036, 9.795, 5.665], [3.778, 4.452, 6.924], [0.002, 3.561, 6.925], [1.26, 8.014, 6.923], [2.519, 10.681, 6.923], [2.518, 3.561, 6.924], [1.26, 4.454, 6.924], [3.778, 0.892, 6.925], [3.779, 8.014, 6.924], [2.52, 7.122, 6.925], [1.26, 0.892, 6.925], [0.002, 7.122, 6.925], [5.037, 10.68, 6.925], [0.003, 2.668, 8.188], [2.519, 2.67, 8.187], [1.261, 5.344, 8.186], [3.778, 1.784, 8.188], [2.519, 9.791, 8.186], [1.262, 8.904, 8.186], [2.519, 6.23, 8.186], [1.262, 1.783, 8.187], [5.037, 6.228, 8.187], [3.778, 8.906, 8.187], [3.777, 5.343, 8.187], [0.003, 9.789, 8.187], [2.518, 3.581, 9.418], [3.778, 0.869, 9.416], [1.261, 4.434, 9.419], [3.777, 4.433, 9.418], [1.261, 0.872, 9.416], [0.002, 3.583, 9.416], [2.518, 7.141, 9.417], [2.519, 0.018, 9.418], [0.003, 0.018, 9.417], [3.777, 7.993, 9.418], [5.037, 7.142, 9.416], [1.26, 7.995, 9.42], [2.515, 2.994, 10.339], [3.775, 1.463, 10.336], [1.264, 1.46, 10.336], [2.513, 6.553, 10.338], [3.772, 5.025, 10.339], [1.265, 5.022, 10.34], [0.007, 2.99, 10.337], [2.514, 10.115, 10.342], [3.773, 8.588, 10.338], [0.009, 10.11, 10.339], [1.264, 8.585, 10.339], [5.043, 6.551, 10.337], [1.83, 4.948, 13.368], [1.831, 10.288, 13.37], [4.349, 0.968, 13.56], [4.348, 3.586, 13.559], [4.349, 6.304, 13.569], [4.349, 8.933, 13.571], [1.832, 7.617, 14.488], [1.832, 2.278, 14.486], [3.119, 4.947, 15.988], [3.119, 10.289, 15.992], [0.544, 4.947, 15.993], [0.545, 10.289, 15.995], [4.349, 2.277, 16.058], [4.349, 7.618, 16.064], [1.831, 2.276, 17.307], [1.831, 7.622, 17.307], [1.831, 10.291, 18.616], [1.831, 4.95, 18.609], [4.345, 3.618, 18.608], [4.347, 8.959, 18.613], [4.346, 0.94, 18.61], [4.345, 6.28, 18.613], [1.828, 2.286, 19.858], [1.83, 7.619, 19.858], [0.572, 10.286, 21.221], [0.572, 4.942, 21.213], [3.096, 10.284, 21.238], [3.096, 4.947, 21.239], [4.345, 2.274, 21.226], [4.348, 7.615, 21.23], [1.828, 2.279, 22.596], [1.83, 7.627, 22.596], [1.828, 10.292, 23.845], [1.829, 4.951, 23.839], [4.349, 3.619, 23.842], [4.348, 8.96, 23.847], [4.347, 0.94, 23.842], [4.349, 6.281, 23.846], [1.828, 2.281, 25.146], [1.829, 7.617, 25.147]]}}], "notes_on_the_results": {"notes": ["at hole barriers under 0.59 eV the Fermi level is inside r²SCAN's own valence band, whose holes may hold the barrier up", "the search could add or remove atoms at the chemical potentials given, as if from a reservoir, and the interface energy includes what that gained; had the two crystals been their only source, with pure elements left over, the same cells would give 1.27 J/m², or less if those elements reacted in turn"]}, "run_times": ["structure search with the learned potential PET-MAD, 3 runs (170 to 258 atoms): 973 to 1,439 s each on 16 vCPUs (Intel Xeon).", "r²SCAN relaxation in our DFT code, 3 runs (170 to 258 atoms): 339 to 824 s each on 16 vCPUs (AMD EPYC, Intel Xeon).", "r²SCAN single point in our DFT code, 3 runs (170 to 258 atoms): 236 to 2,901 s each on 16 vCPUs (AMD EPYC, Intel Xeon)."]}